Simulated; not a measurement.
{"formula": "FeH2P3O10", "space_group": "P2_1/c", "property": "effective masses", "method": {"name": "r²SCAN+U without spin–orbit coupling or phonons, as the bare bands' conductivity masses, averaged over each edge's carriers at 300 K", "program": "The DFT code and BoltzTraP2 26.3.1"}, "notes": ["A carrier's mass is the harmonic mean over directions.", "The distance to the next band is the least at one k-point, among the states within 0.1 eV of the edge.", "The moments are held in their order, which a real crystal may have lost at 300 K. Another order, even of nearly the same energy, can halve or double a heavy mass.", "Values are capped at 50 mₑ. A heavier mass is only rough, and the interpolation's noise can make it far too light.", "These masses can depend strongly on the U, and with the same U two codes differed by a quarter in one of our tests. Real carriers in such a crystal may hop as small polarons, which are left out.", "Coordinates of k are in the reciprocal axes of the conventional cell.", "The remaining notes are on the crystal's structure and ground state.", "In our tests on oxides, the gap in r²SCAN with a U missed measured ones by 0.5 eV on average, and was about as often too wide as too narrow.", "r²SCAN+U can choose the wrong magnetic order, or give one to a crystal that really has none."], "caution": "Some of these results are doubtful; see the notes after them.", "values": {"electron_mass_mₑ": "over 50", "electron_masses_by_direction_mₑ": {"at 21° from a": "over 50", "at 9° from [101]": "over 50", "along b": "over 50"}, "electron_density_of_states_mass_mₑ": 37, "effective_density_of_conduction_states_at_300_K_per_cm3": 5.7e+21, "conduction_bottom_at": "zone-boundary point k = (0.5, 0, 0)", "distance_to_the_next_conduction_band_of_its_spin_eV": 0.0, "hole_mass_mₑ": 15, "hole_masses_by_direction_mₑ": {"along b": 7.6, "at 13° from a": 22, "at 13° from the normal to the ab plane": 43}, "hole_density_of_states_mass_mₑ": 10, "effective_density_of_valence_states_at_300_K_per_cm3": 8.3e+20, "valence_top_at": "zone-boundary point k = (0.5, 0, 0)", "distance_to_the_next_valence_band_of_its_spin_eV": 0.0}, "structure": {"cell": {"a": 7.408, "b": 8.845, "c": 12.386, "beta": 112.93}, "sites": [["Fe", "4e", 0.2516, 0.0687, 0.2065], ["H", "4e", 0.2211, 0.1426, 0.4419], ["H", "4e", 0.2426, 0.6779, 0.8876], ["P", "4e", 0.1441, 0.108, 0.7917], ["P", "4e", 0.2084, 0.62, 0.4765], ["P", "4e", 0.352, 0.1077, 0.6325], ["O", "4e", 0.0098, 0.1424, 0.0755], ["O", "4e", 0.0716, 0.5742, 0.7528], ["O", "4e", 0.2002, 0.2282, 0.3149], ["O", "4e", 0.2044, 0.0831, 0.5048], ["O", "4e", 0.2281, 0.0392, 0.7032], ["O", "4e", 0.2594, 0.0201, 0.9093], ["O", "4e", 0.3018, 0.5827, 0.6043], ["O", "4e", 0.3184, 0.7417, 0.9547], ["O", "4e", 0.3973, 0.2288, 0.1654], ["O", "4e", 0.4711, 0.5087, 0.8409]], "relaxed_in": "r²SCAN+U (U = 2.5 eV on Fe)", "starting_structure": "a calculated one from the Materials Project"}, "ground_state": {"method": "r²SCAN+U", "program": "dft", "energy_above_hull_meV_per_atom": 0, "magnetic_order": "antiferromagnetic"}, "notes_on_the_results": {"notes": ["Electrons, whose edge lies at the zone-boundary point k = (0.5, 0, 0): 230 mₑ at 21° from a, 480 at 9° from [101] and 3100 along b, with a harmonic mean of 450. Their density-of-states mass, with all bands and valleys, is 37.0 mₑ. At the edge's own wavevector, the next band of its spin lies 0.01 eV higher. Among the states within 0.1 eV of the edge, that vertical distance falls to zero."], "on_the_method": {"known_error": "We have no test on magnets or on bands as narrow as its electrons' and holes', whose masses depend strongly on the functional and the U, and whose real carriers often hop as small polarons."}}, "run_times": {"this_property": ["r²SCAN+U single point with band energies, 7 runs (64 atoms, 60 k-points, spin-polarised): from 75 s (bands at 1 k-point) to 6.5 min (bands at 160 k-points) on 16 vCPUs (AMD EPYC), summing to 32 min.", "BoltzTraP2, band interpolation and Boltzmann transport (64 atoms, 30 bands, 132 irreducible k-points): 5 s on 4 vCPUs (AMD EPYC).", "Together these used 8.6 vCPU-hours."]}}